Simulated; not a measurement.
{"material": "amorphous SiO₂/largely crystalline HfO₂ with an oxide layer of 75% Ta and 25% Li", "family": "dipole layers between amorphous silica and largely crystalline hafnia", "design": {"dopant": "Li", "codopant": "Ta", "share": 75}, "added_cations_1e14_per_cm2": {"Li": 1.81, "Ta": 5.44}, "method": "Learned potentials made this structure. NEP89 quenched the two films, and PET-MAD relaxed them, and then, with every mass set to 25 u, melted the middle of the stack at 5000 K, held it at 3200 K for 4.5 ps, cooled it to 1400 K in 9 ps and then to 100 K, and relaxed it. r²SCAN at 500 eV (PAW, Γ point, dipole correction) then relaxed it for up to 12 steps, towards 0.12 eV/Å. Atoms tagged 0 stayed where the potentials put them, and those tagged 2 moved as one body. The undoped stacks' and crystalline oxides' values were calculated beforehand in the DFT code, with the same PAW files. A threshold shift is the vacuum step of a blank, which is the same stack with a layer of HfO₂, less this stack's.", "check_against_measurements": "This method missed its check: for six elements, differences between mean shifts were 0.32 V off, where 0.25 was allowed and predicting no change gives 0.44. That supports a large change's direction, and not its size. The other quantities are unchecked. No measured shift was compared for Li.", "limits": "There is no silicon channel, gate metal or fixed charge, and the layer was put at the interface by hand. The potentials have no explicit long-range electrostatics. PET-MAD's energies favour large dipoles more than r²SCAN's do, so it probably exaggerates differences between layers. The slab's free faces can set its gap. The melt's height is fixed by an assumed volume for each oxide, which the added thickness mostly repeats.", "note": "This is one small glass. Its step scatters from glass to glass by 0.6 to 1.2 V, depending on the layer, so only the mean of many is a prediction. A state's shares are as the DFT code divides it among the atoms, and another division would give other shares.", "zero_of_the_shifts": "The blank only adds HfO₂ to HfO₂, which should shift nothing, yet its vacuum step lies 0.26 ± 0.05 V from that of the stack with no layer, for an unknown cause. So the zero of these shifts is unsure by about that much, and those from the blank were mostly more negative than the measured ones.", "threshold_shift_of_all_cells_V": {"mean": -0.517, "standard_error": 0.08, "cells": 126, "mean_from_the_stack_with_no_layer": -0.257}, "r2SCAN": {"vacuum_step_hafnia_less_silica_eV": -1.262, "slab_gap_eV": 3.701, "highest_filled_state_shares": {"O": 0.95, "Si": 0.0, "Hf": 0.04, "Ta": 0.0, "Li": 0.0}, "lowest_empty_state_shares": {"O": 0.35, "Si": 0.0, "Hf": 0.03, "Ta": 0.61, "Li": 0.0}, "threshold_shift_V": -0.355, "largest_force_left_eV_per_angstrom": 0.095, "dopants": {"Li": {"effective_coordination_number": 3.92, "oxygen_bond_angstrom": 2.082, "share_of_its_oxygens_on_Si": 0.11, "share_of_its_oxygens_on_Hf": 0.78}, "Ta": {"effective_coordination_number": 5.15, "oxygen_bond_angstrom": 1.949, "share_of_its_oxygens_on_Si": 0.15, "share_of_its_oxygens_on_Hf": 0.69}}, "Si_O_Si_bridges": 46, "oxygens_on_one_Si": 4, "O_O_bonds": 0}, "structure_from_the_learned_potentials": {"cell_angstrom": [10.5, 10.5, 29.0], "elements": "O O O O Si O Si O O O O O Si O O Si Si Si O Si Si O O O Si O Si O O Si O O O Si O O O O O Si Si O O Si O O O O O Si Si O O O O O O Si Si O Si O O O Si Si O O Si O O Si O O Hf Hf O O O O O O O O O Hf Hf O Hf O Hf Hf Hf Hf O O Hf O Hf O O O O O O O O Hf Hf O Hf Hf Hf O O O Hf O O O O O O Hf O Hf O O O O O O Hf Hf O O O Hf O O O O Hf Hf Ta Ta O O O O Ta O O O O O O Li Li O O O Ta O O Ta Ta O", "tags": "101100001101111010111001000011101101111100010001011101000000111001010010112112121122211212111222212212111212222211222221211211111212212111122212111111111111111111111111", "positions_angstrom": [[2.174, 7.332, 10.166], [8.443, 6.073, 7.694], [6.283, 5.429, 12.182], [5.436, 10.307, 11.934], [9.724, 2.888, 8.175], [2.887, 0.908, 7.88], [4.263, 3.494, 6.847], [10.034, 6.24, 5.684], [0.841, 9.58, 9.813], [3.458, 1.495, 12.482], [4.219, 4.968, 6.181], [10.178, 6.712, 9.986], [3.521, 1.79, 9.076], [4.665, 6.484, 10.429], [1.107, 5.794, 12.058], [7.697, 0.242, 5.705], [2.075, 1.858, 11.727], [8.454, 5.959, 6.061], [7.108, 1.477, 10.852], [2.276, 4.729, 11.714], [4.842, 6.129, 12.006], [3.634, 6.554, 8.042], [2.22, 6.694, 5.878], [0.989, 0.652, 11.976], [1.938, 1.7, 6.793], [7.77, 4.581, 5.47], [6.352, 8.117, 5.964], [4.83, 7.526, 5.82], [7.887, 5.795, 10.102], [5.994, 0.391, 10.534], [8.22, 3.71, 11.419], [3.028, 2.708, 6.091], [8.913, 8.816, 8.87], [9.174, 5.741, 9.109], [8.655, 2.882, 6.988], [9.307, 2.067, 9.606], [4.679, 7.472, 12.883], [3.673, 5.076, 12.47], [2.348, 1.965, 10.151], [8.524, 2.183, 11.065], [7.491, 9.409, 8.348], [9.236, 10.458, 5.261], [0.541, 7.594, 7.779], [1.339, 9.684, 11.334], [6.641, 9.567, 5.232], [3.904, 3.24, 8.44], [10.012, 4.357, 8.81], [6.637, 9.721, 9.664], [6.643, 8.289, 7.547], [3.289, 6.298, 9.597], [7.773, 5.231, 11.601], [2.956, 9.628, 11.432], [7.672, 0.173, 7.339], [0.612, 8.373, 11.98], [0.144, 10.117, 7.546], [0.609, 8.67, 5.378], [5.844, 3.1, 6.676], [0.024, 8.908, 8.627], [0.727, 7.261, 6.178], [7.322, 1.73, 5.153], [0.842, 7.031, 11.072], [1.634, 3.326, 12.196], [2.624, 4.872, 10.11], [1.306, 0.767, 5.621], [0.179, 10.134, 5.916], [3.925, 10.433, 12.471], [0.671, 2.4, 7.594], [7.507, 6.502, 15.14], [3.73, 6.478, 6.445], [7.495, 7.1, 5.418], [4.803, 1.079, 9.702], [7.357, 3.101, 6.059], [7.496, 6.639, 18.196], [10.265, 1.882, 20.181], [7.391, 7.096, 23.419], [1.175, 3.745, 19.742], [4.569, 1.277, 16.336], [8.539, 1.846, 23.847], [2.202, 5.423, 20.002], [8.865, 3.597, 22.034], [4.991, 1.696, 20.215], [2.258, 2.028, 19.562], [3.289, 5.342, 23.845], [0.891, 3.593, 21.841], [0.852, 8.845, 23.8], [1.081, 0.176, 19.681], [8.89, 1.959, 18.558], [8.54, 8.844, 23.847], [6.018, 3.396, 19.68], [6.14, 3.598, 21.834], [6.332, 0.139, 19.722], [0.625, 3.636, 16.244], [3.586, 8.9, 18.354], [7.391, 3.596, 23.421], [3.295, 8.849, 23.844], [6.098, 8.847, 23.788], [4.731, 8.848, 22.314], [4.782, 6.646, 15.535], [9.982, 8.846, 22.325], [3.294, 1.846, 23.843], [8.772, 5.829, 12.753], [3.61, 3.596, 22.026], [2.565, 0.217, 18.084], [1.191, 5.557, 15.989], [2.238, 8.908, 19.879], [3.615, 7.096, 22.034], [5.402, 5.346, 20.102], [4.73, 1.848, 22.314], [7.394, 0.094, 23.42], [0.85, 1.847, 23.802], [9.982, 1.847, 22.326], [2.144, 3.594, 23.424], [9.156, 8.837, 18.146], [4.669, 3.267, 18.176], [8.863, 7.099, 22.029], [6.094, 5.347, 23.791], [2.144, 7.096, 23.425], [6.141, 7.094, 21.832], [0.893, 7.099, 21.84], [7.689, 3.807, 18.599], [3.614, 0.099, 22.027], [10.077, 5.264, 20.162], [2.189, 3.86, 17.835], [2.149, 0.095, 23.426], [9.262, 5.041, 16.374], [1.121, 7.134, 19.769], [7.485, 3.646, 14.415], [7.556, 1.762, 20.067], [4.951, 8.852, 20.214], [0.846, 5.35, 23.792], [3.036, 8.78, 16.316], [8.536, 5.349, 23.844], [4.728, 5.345, 22.316], [6.195, 7.264, 19.726], [6.098, 1.849, 23.788], [7.54, 8.934, 19.566], [7.629, 9.074, 16.828], [9.02, 5.312, 18.347], [10.257, 8.884, 20.127], [8.867, 0.096, 22.034], [0.893, 0.095, 21.845], [6.142, 0.095, 21.834], [6.406, 7.445, 16.491], [9.978, 5.349, 22.32], [8.614, 5.147, 14.548], [6.138, 0.236, 16.365], [2.03, 2.134, 16.121], [7.272, 0.981, 14.939], [10.013, 0.181, 18.291], [5.555, 9.078, 15.496], [1.475, 7.411, 16.24], [2.299, 7.165, 18.02], [5.246, 10.087, 18.066], [10.267, 3.538, 18.169], [10.152, 7.031, 18.339], [0.019, 8.515, 16.4], [9.045, 1.65, 12.569], [2.901, 0.305, 15.535], [3.441, 5.32, 18.448], [10.072, 3.718, 14.353], [5.035, 7.377, 18.09], [7.246, 0.994, 17.761], [3.972, 8.026, 14.587], [3.681, 9.921, 13.959], [9.504, 2.052, 16.134], [8.678, 2.144, 14.421], [3.176, 2.146, 17.714], [2.18, 7.451, 14.433]]}, "structure_after_r2SCAN": {"cell_angstrom": [10.5, 10.5, 29.0], "elements": "O O O O Si O Si O O O O O Si O O Si Si Si O Si Si O O O Si O Si O O Si O O O Si O O O O O Si Si O O Si O O O O O Si Si O O O O O O Si Si O Si O O O Si Si O O Si O O Si O O Hf Hf O O O O O O O O O Hf Hf O Hf O Hf Hf Hf Hf O O Hf O Hf O O O O O O O O Hf Hf O Hf Hf Hf O O O Hf O O O O O O Hf O Hf O O O O O O Hf Hf O O O Hf O O O O Hf Hf Ta Ta O O O O Ta O O O O O O Li Li O O O Ta O O Ta Ta O", "tags": "101100001101111010111001000011101101111100010001011101000000111001010010112112121122211212111222212212111212222211222221211211111212212111122212111111111111111111111111", "positions_angstrom": [[2.23, 7.267, 10.197], [8.443, 6.073, 7.694], [6.326, 5.147, 12.121], [5.475, 10.314, 11.917], [9.724, 2.888, 8.175], [2.887, 0.908, 7.88], [4.263, 3.494, 6.847], [10.034, 6.24, 5.684], [0.871, 9.528, 9.816], [3.456, 1.372, 12.586], [4.219, 4.968, 6.181], [10.195, 6.705, 9.983], [3.538, 1.779, 9.07], [4.718, 6.276, 10.356], [1.116, 5.709, 12.038], [7.697, 0.242, 5.705], [2.12, 1.771, 11.768], [8.454, 5.959, 6.061], [7.072, 1.567, 10.777], [2.278, 4.638, 11.679], [4.922, 5.912, 11.924], [3.634, 6.554, 8.042], [2.22, 6.694, 5.878], [1.029, 0.569, 11.983], [1.938, 1.7, 6.793], [7.77, 4.581, 5.47], [6.352, 8.117, 5.964], [4.83, 7.526, 5.82], [7.922, 5.719, 10.132], [6.012, 0.409, 10.517], [8.453, 3.622, 11.432], [3.028, 2.708, 6.091], [8.914, 8.81, 8.864], [9.181, 5.734, 9.11], [8.655, 2.882, 6.988], [9.331, 1.998, 9.55], [4.842, 7.282, 12.771], [3.701, 4.935, 12.403], [2.418, 1.903, 10.199], [8.57, 2.085, 11.017], [7.491, 9.409, 8.348], [9.236, 10.458, 5.261], [0.541, 7.594, 7.779], [1.383, 9.61, 11.336], [6.641, 9.567, 5.232], [3.904, 3.24, 8.44], [10.012, 4.357, 8.81], [6.677, 9.725, 9.682], [6.643, 8.289, 7.547], [3.301, 6.213, 9.581], [7.854, 5.092, 11.611], [3.001, 9.558, 11.433], [7.672, 0.173, 7.339], [0.656, 8.305, 11.984], [0.144, 10.117, 7.546], [0.609, 8.67, 5.378], [5.844, 3.1, 6.676], [0.024, 8.908, 8.627], [0.727, 7.261, 6.178], [7.322, 1.73, 5.153], [0.874, 6.967, 11.07], [1.659, 3.241, 12.198], [2.578, 4.805, 10.067], [1.306, 0.767, 5.621], [0.179, 10.134, 5.916], [3.976, 10.326, 12.496], [0.671, 2.4, 7.594], [7.667, 6.021, 15.238], [3.73, 6.478, 6.445], [7.495, 7.1, 5.418], [4.826, 1.048, 9.648], [7.357, 3.101, 6.059], [7.65, 6.193, 18.152], [10.449, 1.43, 20.124], [7.577, 6.639, 23.359], [1.348, 3.332, 19.687], [4.747, 0.87, 16.33], [8.725, 1.39, 23.787], [2.387, 5.001, 19.938], [9.051, 3.141, 21.974], [5.17, 1.235, 20.134], [2.428, 1.616, 19.508], [3.474, 4.886, 23.785], [1.077, 3.137, 21.782], [1.038, 8.389, 23.74], [1.26, -0.266, 19.624], [9.075, 1.523, 18.52], [8.726, 8.388, 23.788], [6.199, 2.947, 19.621], [6.325, 3.142, 21.775], [6.517, -0.317, 19.661], [0.808, 3.23, 16.194], [3.758, 8.463, 18.312], [7.577, 3.14, 23.361], [3.48, 8.393, 23.784], [6.284, 8.391, 23.729], [4.916, 8.392, 22.254], [4.915, 6.316, 15.404], [10.168, 8.39, 22.265], [3.48, 1.39, 23.783], [8.805, 5.698, 12.794], [3.796, 3.14, 21.966], [2.77, -0.207, 18.066], [1.401, 5.153, 15.863], [2.41, 8.462, 19.837], [3.801, 6.64, 21.974], [5.59, 4.89, 20.055], [4.916, 1.392, 22.254], [7.58, -0.362, 23.361], [1.036, 1.391, 23.742], [10.168, 1.391, 22.266], [2.33, 3.138, 23.364], [9.326, 8.396, 18.087], [4.836, 2.875, 18.136], [9.049, 6.643, 21.969], [6.28, 4.89, 23.731], [2.33, 6.64, 23.365], [6.327, 6.638, 21.773], [1.079, 6.642, 21.78], [7.869, 3.356, 18.556], [3.8, -0.358, 21.967], [10.254, 4.817, 20.102], [2.357, 3.465, 17.773], [2.334, -0.361, 23.366], [9.495, 4.612, 16.334], [1.289, 6.7, 19.704], [7.669, 3.317, 14.373], [7.746, 1.301, 20.023], [5.124, 8.402, 20.149], [1.032, 4.894, 23.733], [3.218, 8.398, 16.267], [8.722, 4.892, 23.784], [4.914, 4.889, 22.256], [6.36, 6.808, 19.666], [6.284, 1.392, 23.728], [7.712, 8.482, 19.508], [7.794, 8.645, 16.775], [9.178, 4.877, 18.283], [10.433, 8.449, 20.064], [9.053, -0.36, 21.975], [1.078, -0.361, 21.785], [6.328, -0.361, 21.774], [6.523, 7.049, 16.444], [10.164, 4.893, 22.26], [8.837, 4.791, 14.502], [6.317, -0.168, 16.321], [2.192, 1.693, 16.102], [7.425, 0.628, 14.9], [10.193, -0.264, 18.225], [5.758, 8.705, 15.384], [1.666, 7.005, 16.144], [2.457, 6.755, 17.942], [5.452, 9.598, 17.99], [10.446, 3.104, 18.117], [10.306, 6.592, 18.295], [0.185, 8.063, 16.329], [9.056, 1.397, 12.45], [3.04, -0.054, 15.529], [3.638, 4.914, 18.373], [10.232, 3.353, 14.262], [5.178, 6.902, 18.039], [7.427, 0.564, 17.718], [4.143, 7.745, 14.496], [3.818, 9.679, 13.941], [9.687, 1.682, 16.047], [8.812, 1.792, 14.354], [3.35, 1.74, 17.684], [2.348, 7.158, 14.331]]}, "run_times": ["melt and quench of 2 cells with the learned potential PET-MAD, 64 runs (168 atoms): 2,199 to 11,601 s each on 4 vCPUs (AMD EPYC, Intel Xeon).", "r²SCAN relaxation, 127 runs (168 atoms): 124 to 690 s each on 16 vCPUs (AMD EPYC, Intel Xeon).", "HSE06 single point, 4 runs (168 atoms): 436 to 1,161 s each on 16 vCPUs (AMD EPYC, Intel Xeon)."]}